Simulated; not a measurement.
{"formula": "Sr5FeTi4O15", "space_group": "C2/m", "property": "magnetic ground state among collinear orders", "method": {"name": "r²SCAN+U (U = 2.5 eV on Fe and 1.4 eV on Ti)", "program": "dft", "known_error": "On oxides and halides with a U in our tests, it told rightly whether a magnet has a net moment or is an antiferromagnet in 158 of 184, missed measured ordered moments by 0.3 μB on average, and gave an order to 10 of 11 that really have none. Its competing phases and elements may have used one too. Put on one zero, their energies agreed within 0.13 meV per atom in nine of ten, but about one magnetic run in fifty ended in another state."}, "notes": ["The moments are spins alone, and a site's is that within a sphere whose radius is about 0.4 of its atom's shortest bond.", "A label such as O5 counts that element's sites, in the structure's order.", "In our tests on oxides, the gap in r²SCAN with a U missed measured ones by 0.5 eV on average, and was about as often too wide as too narrow."], "caution": "Some of these results are doubtful; see the notes after them.", "structure": {"cell": {"a": 16.477, "b": 5.535, "c": 6.76, "beta": 105.37}, "sites": [["Sr", "2a", 0, 0, 0], ["Sr", "4i", 0.1983, 0, 0.7963], ["Sr", "4i", 0.4014, 0, 0.5997], ["Fe", "2c", 0, 0, 0.5], ["Ti", "4i", 0.2012, 0, 0.296], ["Ti", "4i", 0.4018, 0, 0.1021], ["O", "2b", 0, 0.5, 0], ["O", "4f", 0.25, 0.25, 0.5], ["O", "4i", 0.0949, 0, 0.4053], ["O", "4i", 0.297, 0, 0.1944], ["O", "8j", 0.0518, 0.2528, 0.703], ["O", "8j", 0.1486, 0.2497, 0.1041]], "relaxed_in": "r²SCAN+U (U = 2.5 eV on Fe and 1.4 eV on Ti)", "starting_structure": "a calculated one from the Alexandria database"}, "values": {"magnetic_order": "antiferromagnetic", "kind_of_order_is_decided_in_this_method": true, "net_moment_μB_per_formula_unit": 0.0, "site_moments_μB": {"Fe": [3.33, -3.33], "O5": [0.06, -0.06]}, "list_of_orders": [{"order": "the ground state's order (spins opposed in all of the Fe–Fe pairs at 5.53 Å, none at 6.76 Å and half at 8.69 Å)", "energy_meV_per_magnetic_atom": -2.1}, {"order": "spins opposed in all of the Fe–Fe pairs at 5.53 Å, all at 6.76 Å and half at 8.69 Å", "energy_meV_per_magnetic_atom": -2.0}, {"order": "parallel spins", "energy_meV_per_magnetic_atom": 0}, {"order": "spins opposed in none of the Fe–Fe pairs at 5.53 Å, all at 6.76 Å and none at 8.69 Å", "energy_meV_per_magnetic_atom": 0.0}]}, "ground_state": {"method": "r²SCAN+U", "program": "dft", "energy_above_hull_meV_per_atom": 17}, "notes_on_the_results": {"notes": ["By their coarse meshes of k-points, the list's energies can be several meV off.", "Spins are opposed in all of the Fe–Fe pairs at 5.53 Å and in none at 6.76 Å. The spins form alternating (110) layers, 5.2 Å apart.", "This is the lowest state found from seven collinear starts. The list's distances and energies, per Fe, are from rougher runs with fewer k-points, on the structure relaxed from parallel spins. With the full k-points, and relaxed only where that promised a gain, this state lies 2.1 meV per Fe below parallel spins. Relaxing this order promised next to no gain, so its structure is the one to which the parallel start relaxed. The list leaves out further states, from +0.5 up.", "The electrons with a U may settle in several states, and this is the lowest that a search found in this cell."]}}